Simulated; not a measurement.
{"formula": "PdSe2", "space_group": "Pbca", "property": "Seebeck coefficient against doping and temperature", "of": {"carriers": "holes"}, "method": {"name": "Boltzmann equation at a constant relaxation time, on HSE06's bands with spin–orbit coupling, as our own script fitted them to its levels and r²SCAN's", "program": "The DFT code and BoltzTraP2 26.3.1", "known_error": "In our tests on five undoped semimetals at 300 K, it had the wrong sign in two, and missed the measured coefficients by 8 to 79 μV/K, while it gave another, Fe₂VAl, a false gap of about 1 eV. In our tests on 16 doped crystals with gaps under 1 eV in r²SCAN, it missed 66 measured coefficients by 20 μV/K in the median, and nine in ten by under 70."}, "notes": ["BoltzTraP2 interpolated the bands from 464 k-points that symmetry leaves distinct, and misses further points near the edges by about 2 meV.", "The undoped values hang on the gap, and the coefficient above all on the assumption that electrons and holes have the same relaxation time. At 300 K they hold only for a perfect crystal, since a real one's defects can outnumber so few carriers. At 300 K the coefficient can be tens of μV/K off, since the sums count no state over 18 kT from the Fermi level.", "Each mass is that of one parabolic band with as many holes and the same conductivity or Seebeck coefficient. Those are of the holes alone, and count the undoped crystal's own among them.", "The values without an axis are for grains of all orientations side by side.", "While one sign of carrier conducts, the coefficient depends on how the relaxation time changes with energy, and not on its length. The second set of values has scattering in proportion to the density of states, which in doped crystals missed measurements by more, nearly always falling short, and sometimes had the wrong sign.", "The highest power factor is sought among the dopings of 10¹⁷ to 10²¹ per cm³ that give the coefficient the carriers' own sign, and leave the Fermi level within 0.5 eV of the gap.", "Doping only moves the Fermi level in the static crystal's bands, which is crude at 10²¹ per cm³. Phonon drag and polarons are left out, and whether the crystal can be so doped or so heated isn't calculated.", "The remaining notes are on the crystal's structure and ground state.", "A real form can lie above another if it is made at high pressure or temperature. DFT can also misrank two forms, as r²SCAN puts rutile above anatase, and hcp Co above bcc."], "caution": "Some of these results are doubtful; see the notes after them.", "values": {"net_doping_per_cm3": [1e+18, 1e+19, 1e+20, 1e+21], "seebeck_coefficient_microvolt_per_K": {"300 K": [508, 312, 128, 24], "600 K": [418, 384, 193, 47], "900 K": [-20, 285, 232, 68]}, "seebeck_coefficient_with_scattering_by_density_of_states_microvolt_per_K": {"300 K": [475, 280, 108, 16], "600 K": [388, 357, 170, 30], "900 K": [15, 276, 206, 43]}, "seebeck_coefficient_by_axis_microvolt_per_K": {"a": {"300 K": [543, 346, 157, 33], "600 K": [108, 415, 227, 61], "900 K": [-297, 88, 262, 82]}, "b": {"300 K": [522, 325, 140, 30], "600 K": [129, 396, 210, 58], "900 K": [-312, 70, 248, 81]}, "c": {"300 K": [504, 307, 123, 21], "600 K": [529, 379, 186, 41], "900 K": [293, 376, 225, 62]}}, "conductivity_over_relaxation_time_1e18_per_ohm_m_s": {"300 K": [0.049, 0.49, 4.9, 44], "600 K": [0.06, 0.48, 4.8, 43], "900 K": [0.41, 0.61, 4.7, 42]}, "conductivity_over_relaxation_time_by_axis_1e18_per_ohm_m_s": {"a": {"300 K": [0.009, 0.092, 1.1, 19], "600 K": [0.021, 0.12, 1.3, 19], "900 K": [0.28, 0.24, 1.5, 19]}, "b": {"300 K": [0.015, 0.15, 1.6, 21], "600 K": [0.028, 0.17, 1.8, 21], "900 K": [0.37, 0.32, 1.9, 21]}, "c": {"300 K": [0.12, 1.2, 12, 91], "600 K": [0.13, 1.2, 11, 89], "900 K": [0.59, 1.3, 11, 87]}}, "undoped_seebeck_coefficient_microvolt_per_K": {"300 K": -240, "600 K": -127, "900 K": -76}, "undoped_seebeck_coefficient_with_scattering_by_density_of_states_microvolt_per_K": {"300 K": -355, "600 K": -132, "900 K": -35}, "undoped_seebeck_coefficient_by_axis_microvolt_per_K": {"a": {"300 K": -909, "600 K": -485, "900 K": -330}, "b": {"300 K": -840, "600 K": -474, "900 K": -345}, "c": {"300 K": 537, "600 K": 327, "900 K": 258}}, "undoped_conductivity_over_relaxation_time_1e18_per_ohm_m_s": {"300 K": 6.2e-05, "600 K": 0.039, "900 K": 0.42}, "undoped_conductivity_over_relaxation_time_by_axis_1e18_per_ohm_m_s": {"a": {"300 K": 4.5e-05, "600 K": 0.029, "900 K": 0.3}, "b": {"300 K": 5.8e-05, "600 K": 0.037, "900 K": 0.4}, "c": {"300 K": 8.3e-05, "600 K": 0.051, "900 K": 0.55}}, "undoped_carriers_of_each_sign_per_cm3": {"300 K": 490000000000000.0, "600 K": 3.3e+17, "900 K": 3.8e+18}, "fermi_level_below_the_valence_band_top_eV": {"300 K": [-0.09, -0.03, 0.06, 0.37], "600 K": [-0.23, -0.11, 0.03, 0.36], "900 K": [-0.27, -0.2, -0.01, 0.35]}, "conductivity_mass_in_electron_masses": {"300 K": [0.57, 0.58, 0.58, 0.64], "600 K": [0.58, 0.58, 0.59, 0.65], "900 K": [0.6, 0.6, 0.6, 0.66]}, "seebeck_mass_in_electron_masses": {"300 K": [1.1, 1.1, 1.1, 0.8], "600 K": [1.0, 1.0, 0.97, 0.79], "900 K": [0.94, 0.94, 0.92, 0.78]}, "highest_power_factor_over_relaxation_time_1e10_W_per_m_K2_s": {"300 K": 8.0, "600 K": 19, "900 K": 30}, "doping_at_that_power_factor_per_cm3": {"300 K": 8e+19, "600 K": 2e+20, "900 K": 3e+20}, "seebeck_coefficient_at_that_power_factor_microvolt_per_K": {"300 K": 147, "600 K": 157, "900 K": 156}, "gap_of_these_bands_eV": 0.57}, "structure": {"cell": {"a": 5.772, "b": 5.898, "c": 7.707}, "sites": [["Pd", "4a", 0, 0, 0], ["Se", "8c", 0.1116, 0.1186, 0.4063]], "relaxed_in": "r²SCAN+rVV10", "starting_structure": "a measured one from the Crystallography Open Database"}, "ground_state": {"method": "r²SCAN+rVV10", "program": "dft", "energy_above_hull_meV_per_atom": 9, "magnetic_order": "none"}, "notes_on_the_results": {"notes": ["The bands are r²SCAN's, corrected by a fit to HSE06's own levels at 38 k-points. Near the edges the fit misses a point that is left out of it by about 4 meV, on average.", "The bands have a gap of 0.57 eV, against next to no gap or overlap in r²SCAN with spin–orbit coupling. HSE06 was made self-consistent on a thin k-mesh, which can widen a narrow gap by about 0.05 eV.", "Within 0.3 eV of their top, the valence bands have maxima at Γ (one valley).", "If the real crystal has a gap, even HSE06 may leave it too narrow or closed, since the structure was relaxed without one, which can move the bonds that set it.", "The undoped crystal's own electrons and holes change the coefficient by 10 μV/K or more up to 10¹⁸ per cm³ at 600 K and up to 10¹⁹ at 900 K, and the second set's often at heavier doping and lower temperature too. Those values, of which some even have their sign reversed, hang on the gap, and on giving electrons and holes the same relaxation time.", "The remaining notes are on the crystal's structure and ground state.", "The crystal lies 9 meV per atom above another structure of this formula, one built by analogy with a form of PtSe₂, in space group P-3m1.", "The ground state's bands, in r²SCAN+rVV10, touch or overlap only slightly, and that functional can close a real gap."]}, "run_times": {"this_property": ["r²SCAN single point, 2 runs (12 atoms): 6 s (36 k-points) and 16 s (150 k-points) on 4 vCPUs (Intel Xeon).", "r²SCAN single point (12 atoms, 350 k-points): 7 s on 16 vCPUs (AMD EPYC).", "r²SCAN single point with band energies, 2 runs (12 atoms, 200 k-points): 15 s (bands at 149 k-points) and 47 s (bands at 513 k-points) on 16 vCPUs.", "r²SCAN single point with band energies (12 atoms, 200 k-points, bands at 20 k-points): 27 s on 4 vCPUs (Intel Xeon).", "r²SCAN+SOC single point with band energies, 13 runs (12 atoms, 200 k-points): from 65 s (bands at 13 k-points) to 4.6 min (bands at 58 k-points) on 16 vCPUs, summing to 29 min.", "Gaussian-process model of a hybrid's correction to the bands, 3 runs: 2 to 3 s each on 4 vCPUs (Intel Xeon), summing to 7 s.", "HSE06+SOC single point with band energies, 5 runs (12 atoms, 3×3×3 k-mesh, bands at 6 k-points, light settings): 2.9 to 8.5 min each on 32 vCPUs, summing to 26 min.", "BoltzTraP2, band interpolation and Boltzmann transport (12 atoms, 8 bands, 464 irreducible k-points): 11 s on 4 vCPUs (Intel Xeon).", "BoltzTraP2, band interpolation and search for valleys (12 atoms, 8 bands, 464 irreducible k-points): 10 s on 4 vCPUs (Intel Xeon).", "Together these used 22 vCPU-hours."]}}